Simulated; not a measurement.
{"formula": "TlInP2Se6", "space_group": "P-1", "property": "relaxed structure and ground state", "method": {"name": "PBE", "program": "VASP 6.6.1", "in_general": "The crystal is relaxed with density functional theory in VASP, a plane-wave PAW code, using PBE, a GGA functional, with spin. DFT starts from a learned potential's guess (PET-MAD or PET-OMat) where that lies near the starting structure, and from the starting structure too where the guess goes far. A few collinear magnetic orders are tried wherever a moment survives, and the relaxation keeps the starting symmetry unless such an order lowers it. All this is at 0 K, for perfectly ordered crystals, without zero-point energy, spin–orbit coupling, a Hubbard U or long-range dispersion forces. VASP gives the energies, forces and stresses, and our own optimiser moves the atoms and the cell, with the stress corrected for the finite cutoff.", "caveats": ["Spin–orbit coupling, which is left out, may narrow this gap. In our tests on 202 insulators with thallium, pooled over methods from PBE and r²SCAN to hybrids and G₀W₀, it took 0.15 eV off the gap in the median, and up to 1.0."]}, "values": {"volume_Å3_per_atom": 31.05, "density_g_per_cm3": 4.57, "formation_energy_eV_per_atom": -0.292, "band_gap_eV": 1.46, "least_direct_gap_eV": 1.59, "magnetic_order": "none"}, "structure": {"cell": {"a": 6.601, "b": 8.338, "c": 12.328, "alpha": 103.55, "beta": 94.26, "gamma": 107.6}, "sites": [["Tl", "2i", 0.1697, 0.2981, 0.0346], ["In", "2i", 0.2898, 0.0705, 0.5921], ["P", "2i", 0.1033, 0.6878, 0.289], ["P", "2i", 0.1963, 0.9481, 0.2436], ["Se", "2i", 0.0148, 0.2534, 0.5424], ["Se", "2i", 0.102, 0.9834, 0.7713], ["Se", "2i", 0.1493, 0.5069, 0.8385], ["Se", "2i", 0.3192, 0.9207, 0.0852], ["Se", "2i", 0.3984, 0.6158, 0.3027], ["Se", "2i", 0.4484, 0.1365, 0.39]], "relaxed_in": "PBE", "starting_structure": "a measured one from the Crystallography Open Database", "before_relaxation": {"space_group": "P-1", "cell": {"a": 6.431, "b": 7.5, "c": 12.124, "alpha": 100.55, "beta": 93.74, "gamma": 113.45}, "sites": [["Tl", "2i", 0.1888, 0.3281, 0.0387], ["In", "2i", 0.2938, 0.0696, 0.5937], ["P", "2i", 0.066, 0.6531, 0.2967], ["P", "2i", 0.1999, 0.946, 0.2467], ["Se", "2i", 0.0563, 0.285, 0.5373], ["Se", "2i", 0.0946, 0.9807, 0.7765], ["Se", "2i", 0.2043, 0.5604, 0.8306], ["Se", "2i", 0.329, 0.9095, 0.0897], ["Se", "2i", 0.3573, 0.5744, 0.3171], ["Se", "2i", 0.4689, 0.1586, 0.39]]}}, "measured": ["Measured at 175 K: a = 6.431 Å, b = 7.500 Å, c = 12.124 Å, α = 100.55°, β = 93.74° and γ = 113.45° (McGuire et al., Chemistry of Materials, 2005; COD 4000513). The relaxed volume is 19.1% larger. In the measured cell, the relaxed fractional coordinates put the farthest atom 0.45 Å from its measured place. One P atom's nearest P in the measured crystal lies at 2.23 Å, and in the relaxed one those two lie 2.28 Å apart. One In atom's 6 nearest Se in the measured crystal lie at a mean of 2.76 Å, and in the relaxed one the same atoms lie at a mean of 2.81 Å. Either the calculation or the measurement may be at fault, since published coordinates are often much less sure than the cell."], "notes_on_the_results": {"notes": ["Relaxed TlInP₂Se₆: space group P-1, 20 atoms in the primitive cell, 31.05 Å³ per atom, 4.57 g/cm³", "Neighbours: Tl has 6 Se at 3.22 to 3.74 Å [1 more Se at 3.90 Å]. In has 6 Se at 2.74 to 2.88 Å [InSe₆ octahedron, angles 83 to 102°]. P1 and P2 have 3 Se at 2.16 to 2.27 Å and 1 P at 2.28 Å. Se1 and Se6 have 1 P at 2.27 Å and 2 In at 2.82 to 2.88 Å. Se2 and Se5 have 1 P at 2.21 to 2.22 Å, 1 In at 2.74 to 2.75 Å (P–Se–In 103°) and 1 Tl at 3.57 to 3.60 Å. Se3 has 1 P at 2.16 Å and 2 Tl at 3.30 and 3.31 Å. Se4 has 1 P at 2.16 Å and 2 Tl at 3.22 and 3.74 Å. The shortest Tl–P distance is 3.78 Å and In–In 3.99 Å.", "The strongest bonds, judged by their lengths, form layers, and the shortest contact between those is Se–Se at 3.46 Å.", "DFT ends in this structure both from the starting structure and from a learned potential's guess.", "Formation energy: −0.292 eV per atom, from hcp Tl (space group P6_3/mmc), tetragonal In (space group I4/mmm), black P (space group Cmce; measured enthalpies usually start from red P or else from white P, which lies higher) and trigonal Se (space group P3_121).", "Magnetism: no moments survive from a start with parallel spins.", "Band gap (PBE): 1.46 eV, indirect, from a point near k = (0.4, −0.05, 0.35) to a point near k = (0.01, −0.01, 0.34). The least direct gap is 1.59 eV, at a point near k = (0.01, −0.01, 0.34). Spin–orbit coupling, which is left out, may narrow this gap. In our tests on 202 insulators with thallium, pooled over methods from PBE and r²SCAN to hybrids and G₀W₀, it took 0.15 eV off the gap in the median, and up to 1.0. Here k is in the reciprocal axes of the conventional cell."]}, "run_times": {"this_calculation": ["VASP, PBE single point, 2 runs (20 atoms, 12 k-points, spin-polarised, light settings): 51 to 96 s each on 32 vCPUs.", "The learned potential PET-OMat, finite-difference Hessian to precondition DFT's relaxation, 6 runs (20 atoms): 13 to 15 s each on 4 vCPUs (AMD EPYC), summing to 83 s.", "VASP, PBE relaxation, 6 runs (20 atoms): from 63 s (6 k-points, 3 steps) to 9.0 min (12 k-points, 9 steps) on 32 vCPUs, summing to 31 min.", "VASP, PBE single point with band energies (20 atoms, 18 k-points, bands at 187 k-points): 15 min on 32 vCPUs (AMD EPYC).", "Together these used 26 vCPU-hours."]}}